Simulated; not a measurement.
{"formula": "C32H24N2O2", "space_group": "P-1", "property": "electric field gradients and quadrupole couplings", "method": {"name": "r²SCAN+rVV10", "program": "dft", "known_error": "In our tests on 74 crystals, 83 quadrupole couplings of various elements lay typically 10% from the measured ones, and within 25% four times in five, though small ones can be far off."}, "notes": ["The gradients are for atoms at rest. Vzz is the tensor's principal value of largest size. A coupling is the size of eQVzz/h, for the isotope's tabulated quadrupole moment Q (Stone, IAEA, INDC(NDS)-0833, 2021). A site's number counts its element's sites in the structure's order.", "Our tests had no ²H, and no ¹⁴N in a molecule. Where water or a CH₃, NH₃ or NH₄ group turns, a measured coupling is an average, and can be far smaller."], "caution": "Some of these results are doubtful; see the notes after them.", "structure": {"cell": {"a": 5.776, "b": 7.855, "c": 12.697, "alpha": 73.54, "beta": 81.48, "gamma": 86.15}, "sites": [["C", "2i", 0.0073, 0.2431, 0.1166], ["C", "2i", 0.0567, 0.5878, 0.7495], ["C", "2i", 0.121, 0.3135, 0.3045], ["C", "2i", 0.1144, 0.6192, 0.8459], ["C", "2i", 0.1849, 0.1457, 0.1708], ["C", "2i", 0.2441, 0.1811, 0.2648], ["C", "2i", 0.2583, 0.1641, 0.6737], ["C", "2i", 0.2972, 0.2311, 0.851], ["C", "2i", 0.2963, 0.5198, 0.9067], ["C", "2i", 0.3076, 0.6987, 0.4257], ["C", "2i", 0.341, 0.1614, 0.5657], ["C", "2i", 0.3927, 0.2343, 0.7333], ["C", "2i", 0.3888, 0.6986, 0.3168], ["C", "2i", 0.4122, 0.5655, 0.9829], ["C", "2i", 0.4207, 0.6994, 0.0394], ["C", "2i", 0.4421, 0.7685, 0.4848], ["H", "2i", 0.0408, 0.7881, 0.9549], ["H", "2i", 0.0879, 0.1113, 0.7121], ["H", "2i", 0.1639, 0.3411, 0.3782], ["H", "2i", 0.1069, 0.2489, 0.8597], ["H", "2i", 0.1537, 0.49, 0.7142], ["H", "2i", 0.1378, 0.6446, 0.4641], ["H", "2i", 0.2352, 0.1042, 0.5213], ["H", "2i", 0.2755, 0.0407, 0.1396], ["H", "2i", 0.283, 0.645, 0.2707], ["H", "2i", 0.3344, 0.1002, 0.9062], ["H", "2i", 0.3839, 0.1048, 0.3068], ["H", "2i", 0.3783, 0.7683, 0.5696], ["O", "2i", 0.307, 0.8369, 0.0405], ["N", "2i", 0.3949, 0.3593, 0.8946]], "relaxed_in": "r²SCAN+rVV10", "starting_structure": "a measured one from the Crystallography Open Database"}, "values": {"sites": {"C1": {"Vzz_1e21_V_per_m2": 3.37, "asymmetry": 0.25}, "C2": {"Vzz_1e21_V_per_m2": 2.95, "asymmetry": 0.19}, "C3": {"Vzz_1e21_V_per_m2": 2.99, "asymmetry": 0.13}, "C4": {"Vzz_1e21_V_per_m2": 2.26, "asymmetry": 0.69}, "C5": {"Vzz_1e21_V_per_m2": 3.31, "asymmetry": 0.07}, "C6": {"Vzz_1e21_V_per_m2": 3.4, "asymmetry": 0.09}, "C7": {"Vzz_1e21_V_per_m2": 2.83, "asymmetry": 0.1}, "C8": {"Vzz_1e21_V_per_m2": 3.45, "asymmetry": 0.46}, "C9": {"Vzz_1e21_V_per_m2": -2.79, "asymmetry": 0.58}, "C10": {"Vzz_1e21_V_per_m2": 2.94, "asymmetry": 0.19}, "C11": {"Vzz_1e21_V_per_m2": 2.99, "asymmetry": 0.15}, "C12": {"Vzz_1e21_V_per_m2": 2.77, "asymmetry": 0.45}, "C13": {"Vzz_1e21_V_per_m2": 2.79, "asymmetry": 0.08}, "C14": {"Vzz_1e21_V_per_m2": -0.65, "asymmetry": 0.62}, "C15": {"Vzz_1e21_V_per_m2": -2.57, "asymmetry": 0.96}, "C16": {"Vzz_1e21_V_per_m2": 2.89, "asymmetry": 0.12}, "H1": {"Vzz_1e21_V_per_m2": 2.73, "asymmetry": 0.08, "isotope": "2H", "quadrupole_coupling_size_MHz": 0.188, "highest_NQR_line_MHz": 0.145}, "H2": {"Vzz_1e21_V_per_m2": 2.83, "asymmetry": 0.07, "isotope": "2H", "quadrupole_coupling_size_MHz": 0.196, "highest_NQR_line_MHz": 0.15}, "H3": {"Vzz_1e21_V_per_m2": 2.87, "asymmetry": 0.06, "isotope": "2H", "quadrupole_coupling_size_MHz": 0.198, "highest_NQR_line_MHz": 0.152}, "H4": {"Vzz_1e21_V_per_m2": 2.64, "asymmetry": 0.09, "isotope": "2H", "quadrupole_coupling_size_MHz": 0.183, "highest_NQR_line_MHz": 0.141}, "H5": {"Vzz_1e21_V_per_m2": 2.86, "asymmetry": 0.07, "isotope": "2H", "quadrupole_coupling_size_MHz": 0.197, "highest_NQR_line_MHz": 0.152}, "H6": {"Vzz_1e21_V_per_m2": 2.9, "asymmetry": 0.06, "isotope": "2H", "quadrupole_coupling_size_MHz": 0.2, "highest_NQR_line_MHz": 0.153}, "H7": {"Vzz_1e21_V_per_m2": 2.87, "asymmetry": 0.05, "isotope": "2H", "quadrupole_coupling_size_MHz": 0.198, "highest_NQR_line_MHz": 0.152}, "H8": {"Vzz_1e21_V_per_m2": 2.74, "asymmetry": 0.05, "isotope": "2H", "quadrupole_coupling_size_MHz": 0.189, "highest_NQR_line_MHz": 0.144}, "H9": {"Vzz_1e21_V_per_m2": 2.87, "asymmetry": 0.07, "isotope": "2H", "quadrupole_coupling_size_MHz": 0.198, "highest_NQR_line_MHz": 0.152}, "H10": {"Vzz_1e21_V_per_m2": 2.52, "asymmetry": 0.09, "isotope": "2H", "quadrupole_coupling_size_MHz": 0.174, "highest_NQR_line_MHz": 0.134}, "H11": {"Vzz_1e21_V_per_m2": 2.84, "asymmetry": 0.06, "isotope": "2H", "quadrupole_coupling_size_MHz": 0.196, "highest_NQR_line_MHz": 0.15}, "H12": {"Vzz_1e21_V_per_m2": 2.87, "asymmetry": 0.06, "isotope": "2H", "quadrupole_coupling_size_MHz": 0.198, "highest_NQR_line_MHz": 0.152}, "O": {"Vzz_1e21_V_per_m2": -14.4, "asymmetry": 0.24, "isotope": "17O", "quadrupole_coupling_size_MHz": 8.91, "highest_NQR_line_MHz": 2.64}, "N": {"Vzz_1e21_V_per_m2": -7.53, "asymmetry": 0.14, "Vzz_axis": "at 83° to its shortest bond (to C)", "isotope": "14N", "quadrupole_coupling_size_MHz": 3.72, "highest_NQR_line_MHz": 2.92}}}, "ground_state": {"method": "r²SCAN+rVV10", "program": "dft", "energy_above_hull_meV_per_atom": 186, "magnetic_order": "none"}, "notes_on_the_results": {"notes": ["By Löwdin's projections, N's p orbital along the axis of Vzz holds 1.54 electrons, and the two across it 1.18 each on average. These counts move charge from anions to cations, so they compare only between sites with like neighbours, and to about 0.03 electron. In our tests such counts followed large changes of a gradient, but not always those of about 10%.", "Where the asymmetry is near 1, Vzz's sign and axis say little.", "The remaining notes are on the crystal's structure and ground state.", "In our tests on crystals of molecules, so narrow a gap in r²SCAN+rVV10 was typically 25 to 40% narrower than HSE06's, which may itself be too narrow."]}, "run_times": {"this_property": ["r²SCAN+rVV10 single point with electric field gradients (60 atoms, 84 k-points): 21 s on 16 vCPUs (Intel Xeon).", "r²SCAN+rVV10 single point (60 atoms, 84 k-points): 46 s on 16 vCPUs (Intel Xeon).", "Together these used 18 vCPU-minutes."]}}